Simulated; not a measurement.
{"formula": "MgOsO4", "space_group": "Cmmm", "property": "refractive index and optical absorption", "method": {"name": "r²SCAN by independent particles, moved to HSE06's gap, without excitons, local fields, phonons or spin–orbit coupling", "program": "dft"}, "notes": ["The onsets share the error of HSE06's gap. In our tests on 13 compounds of Ru, Rh or Os without moments, to which it gave under 2.3 eV, HSE06's gap was always wider than the measured one, by 0.35 eV on average.", "Coordinates of k are in the reciprocal axes of the conventional cell."], "caution": "Some of these results are doubtful; see the notes after them.", "structure": {"cell": {"a": 6.386, "b": 6.496, "c": 3.132}, "sites": [["Mg", "2a", 0, 0, 0], ["Os", "2c", 0.5, 0, 0.5], ["O", "4h", 0.2194, 0, 0.5], ["O", "4i", 0, 0.3112, 0]], "relaxed_in": "r²SCAN", "starting_structure": "a calculated one, made by putting other elements into a structure from the Materials Project or the Crystallography Open Database and relaxing it with the learned potential PET-OMat"}, "values": {"refractive_index_at_long_wavelengths": 2.57, "electronic_permittivity": 6.59, "refractive_index_at_589_nm": 2.48, "refractive_index_at_589_nm_by_polarisation": {"along a": 2.75, "along b": 2.03, "along c": 2.64}, "birefringence_at_long_wavelengths": 0.662, "birefringence_at_589_nm": 0.72, "abbe_number": null, "onset_of_direct_absorption_at_1_per_μm_eV": 1.72, "onset_above_band_gap_eV": 0.0, "onset_of_direct_absorption_at_10_per_μm_eV": 1.82, "direct_absorption_at_589_nm_per_μm": 9.8, "efficiency_of_an_ideal_solar_cell_0.5_μm_thick_by_direct_absorption_percent": 28.1}, "ground_state": {"method": "r²SCAN", "program": "dft", "energy_above_hull_meV_per_atom": 5, "magnetic_order": "none"}, "notes_on_the_results": {"notes": ["The shift to HSE06's gap, of 1.26 eV, is probably set by d or f levels. It would then be false for the other transitions, and this spectrum far from the real one.", "Every transition is moved up by 1.26 eV, which makes the least direct gap 1.72 eV, as in HSE06. That is also its band gap.", "The transition across r²SCAN's least direct gap, at a point near k = (0, 1, 0.23), is weak: its Kane energy 2|p|²/m is 0.04 eV, as a mean over polarisations (0.13 along a, 0.00 along b and 0.00 along c). No transition at that point up to 3.0 eV higher has a mean Kane energy of 1 eV. But absorption is strong just above that gap, so the transition across the least direct gap doesn't describe the edge.", "The polarisations' onsets lie close together: their spread, from where one reaches 1 per μm to where all do, is 0.05 eV.", "Up to 9 eV, the mean ε₂, smoothed by 0.1 eV, has peaks of 3.1 at 1.9 eV, 14 at 4.2 eV, 6.6 at 5.9 eV and 4.9 at 7.6 eV.", "Light of 589 nm lies above the direct gap, so the index there is the real part of a complex one, which we haven't tested and which can change fast with the wavelength. The mean index doesn't rise from 656 nm to 486, where it is 2.86 and 2.53, so it has no Abbe number.", "Sunlight (AM1.5G) offers 22.0 mA/cm² above the band gap of 1.72 eV, of which a film 500 nm thick on a mirror, with no reflection at its front, absorbs 21.5. With only the radiative loss of a perfect absorber with that gap, a film's efficiency would be 28.1%. That is as uncertain as the absorption near the edge.", "The shift exceeds the gap that it corrects, so the strength of the absorption near the edge is uncertain. If p, d or f levels of Os form a band edge, spin–orbit coupling mixes them, which can brighten a weak or forbidden transition, though not one that parity forbids.", "Spin–orbit coupling, which is left out, widens the least direct gap by 0.10 eV, and may move the onsets by as much.", "The remaining notes are on the crystal's structure and ground state.", "In r²SCAN, a gap as narrow as this crystal's is often half the real one, or less."], "on_the_method": {"known_error": "In our test on pyrite, in which so large a shift was set by d levels, this method put the edge of absorption over 1 eV too high."}}, "run_times": {"this_property": ["HSE06 single point with band energies (6 atoms, 216 k-points, bands at 6 k-points): 9 s on 16 vCPUs (AMD EPYC).", "r²SCAN single point with independent-particle optics (6 atoms, 512 k-points, 47 bands, k·p interpolation between the k-points): 25 s on 4 vCPUs (AMD EPYC).", "r²SCAN single point with independent-particle optics (6 atoms, 512 k-points, 1 k-point for the optics, 13 empty bands): 9 s on 4 vCPUs (AMD EPYC).", "Together these used 4.7 vCPU-minutes."]}}